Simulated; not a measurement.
{"formula": "K2YbHgF6", "space_group": "C2", "property": "magnetic ground state among collinear orders", "method": {"name": "r²SCAN", "program": "dft", "known_error": "On compounds of Ce, Yb and the actinides in our tests, it told rightly whether a magnet has a net moment or is an antiferromagnet in 29 of 41, and gave moments to 30 of 43 that have no magnetic order. Its competing phases and elements may have used any of our builds. Put on one zero, their energies agreed within 0.13 meV per atom in nine of ten, but about one magnetic run in fifty ended in another state."}, "notes": ["The moments are spins alone, and a site's is that within a sphere whose radius is about 0.4 of its atom's shortest bond.", "A label such as F1 counts that element's sites, in the structure's order.", "The values with spin–orbit coupling rest on a further run, with no atom moved and the spins started along c. All the others leave it out.", "The polarisation is averaged over about 0.1 eV, and is negative since it favours the spin of the negative moments.", "r²SCAN binds trivalent Yb too weakly, by about 0.6 eV for each Yb atom beyond its usual error, and divalent YbCl₂ by 0.4, in our tests against measurement. It also puts Yb's filled 4f levels too high, which narrows the gap of a compound of divalent Yb or closes it.", "r²SCAN can give a metal moments that are too large, or that the real one lacks, and can choose the wrong order."], "caution": "Some of these results are doubtful; see the notes after them.", "values": {"magnetic_order": "ferrimagnetic", "kind_of_order_is_decided_in_this_method": false, "net_moment_μB_per_formula_unit": 0.0, "site_moments_μB": {"Yb": 0.83, "Hg": -0.23, "F1": -0.03, "F2": -0.04, "F3": -0.03}, "spin_polarisation_at_fermi_level_percent": -95, "with_spin_orbit": {"sizes_of_spin_moments_μB": {"Yb": 0.76, "Hg": 0.23}, "net_spin_moment_μB_per_formula_unit": 0.08}, "without_it_on_the_same_k_points": {"sizes_of_spin_moments_μB": {"Yb": 0.83, "Hg": 0.23}, "net_spin_moment_μB_per_formula_unit": 0.01}, "list_of_orders": [{"order": "spins opposed in 2/3 of the Hg–Hg pairs at 6.32 Å, all of the Yb–Yb pairs at 6.40 Å and half of the Hg–Yb pairs at 4.48 Å", "energy_meV_per_magnetic_atom": -4.2}, {"order": "the ground state's order (spins opposed in none of the Hg–Hg pairs at 6.32 Å, none of the Yb–Yb pairs at 6.40 Å and all of the Hg–Yb pairs at 4.48 Å)", "energy_meV_per_magnetic_atom": 0}, {"order": "spins opposed in 2/3 of the Hg–Hg pairs at 6.32 Å, none of the Yb–Yb pairs at 6.40 Å and half of the Hg–Yb pairs at 4.48 Å", "energy_meV_per_magnetic_atom": 8.0}]}, "structure": {"cell": {"a": 10.939, "b": 6.323, "c": 6.439, "beta": 124.96}, "sites": [["K", "4c", 0.2495, 0, 0.2305], ["Yb", "2a", 0, 0.5218, 0], ["Hg", "2b", 0, 0.0158, 0.5], ["F", "4c", 0.0684, 0.2799, 0.8536], ["F", "4c", 0.0703, 0.7468, 0.8361], ["F", "4c", 0.2214, 0.5678, 0.3412]], "relaxed_in": "r²SCAN", "starting_structure": "a calculated one from the Open Quantum Materials Database"}, "ground_state": {"method": "r²SCAN", "program": "dft", "energy_above_hull_meV_per_atom": 181}, "notes_on_the_results": {"notes": ["By their coarse meshes of k-points, the list's energies can be several meV off.", "One spin's valence bands overlap the other's conduction bands, or nearly do, so the crystal isn't a half-metal. For that and for its polarisation, the Fermi level is found with no smearing, since smearing would put it beyond both of those edges.", "The crystal's relaxation began in space group I4/m with 10 atoms in the primitive cell, and didn't keep that symmetry.", "The magnetic order is undecided, since the lowest states are too close to rank with confidence. One of them has opposed spins and no net moment, and the values are for another. The sites' moments are cancelled by an opposed spin that is spread over the other atoms and between them.", "This is the lowest state found from 23 collinear starts. The list's distances and energies, per Yb, are from rougher runs with fewer k-points, on one structure close to the final one. Some spins of a parallel start turned over by themselves, so there is no relaxed parallel state to compare with. With the full k-points, and relaxed, the order that promised the most (at −4.2 in the rougher runs) lies 3.0 meV per Yb above this state. The list leaves out further states, from +11.1 up.", "The states in the list of orders may have different fillings of the f orbitals, and much of their differences in energy may not be a coupling of the spins.", "The state that parallel spins led to gains 186 meV per Yb by a distortion that changes the crystal's symmetry, to which an opposed order led. Much of that gain may come from another filling of the f orbitals, and not from the atoms' moves.", "It isn't a half-metal: the spin of the positive moments has a gap of 1.83 eV, but the bands that touch have opposite spins.", "With an open 4f shell on Yb, the crystal may really have a gap: in our tests r²SCAN left none in NaYbS₂, to which HSE06 gave 2.2 eV.", "Spin–orbit coupling takes the ground state's density of states at the Fermi level from 0.15 to 0.23 per eV per atom. The coupling's change in the states at the Fermi level is only rough, above all near a band's edge, since its tetrahedra aren't corrected for the bands' curvature. The states vary steeply with energy near the Fermi level, so their average can be far from the density at that level itself."]}}